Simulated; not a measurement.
{"formula": "Li2MgHfS4", "space_group": "I-4m2", "property": "band gap", "method": {"name": "HSE06, without phonons or spin–orbit coupling, but for the values that name the coupling", "program": "dft", "known_error": "In our tests on 150 semiconductors to which it gave 1 to 4 eV, HSE06 missed the measured gap by 0.3 eV on average, and was up to about 1 eV too narrow in ionic ones."}, "notes": ["The change that spin–orbit coupling makes to the gap is from HSE06 made self-consistent with it.", "Coordinates of k are in the reciprocal axes of the conventional cell."], "values": {"band_gap_eV": 1.76, "gap_type": "indirect, but nearly direct", "valence_top_at": "zone-boundary point k = (0.5, 0.5, 0.5)", "conduction_bottom_at": "Γ", "least_direct_gap_eV": 1.77, "least_direct_gap_at": "Γ", "band_gap_with_spin_orbit_eV": 1.74, "gap_type_with_spin_orbit": "direct, or nearly so", "least_direct_gap_with_spin_orbit_eV": 1.74}, "structure": {"cell": {"a": 5.141, "c": 10.625}, "sites": [["Li", "2a", 0, 0, 0], ["Li", "2c", 0, 0.5, 0.25], ["Mg", "2b", 0, 0, 0.5], ["Hf", "2d", 0, 0.5, 0.75], ["S", "4e", 0, 0, 0.2557], ["S", "4f", 0, 0.5, 0.5145]], "relaxed_in": "r²SCAN", "starting_structure": "a calculated one, made by putting other elements into a structure from the Materials Project or the Crystallography Open Database and relaxing it with the learned potential PET-OMat"}, "ground_state": {"method": "r²SCAN", "program": "dft", "energy_above_hull_meV_per_atom": 51, "band_gap_eV": 1.23, "band_gap_with_spin_orbit_eV": 1.21, "magnetic_order": "none"}, "run_times": {"this_property": ["HSE06 single point with band energies, 2 runs (8 atoms): 9 s (32 k-points, bands at 1 k-point) and 14 s (147 k-points, bands at 5 k-points) on 16 vCPUs (AMD EPYC).", "HSE06+SOC single point with band energies (8 atoms, 32 k-points, bands at 1 k-point): 36 s on 16 vCPUs (Intel Xeon).", "Together these used 16 vCPU-minutes."]}}